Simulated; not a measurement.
{"formula": "V6FeRu", "space_group": "Cmmm", "property": "Mössbauer parameters", "of": {"nucleus": "99Ru"}, "method": {"name": "r²SCAN", "program": "dft", "known_error": "In our tests its isomer shifts missed 11 measured ones by 0.06 mm/s on average, of a range of 1.9."}, "notes": ["The parameters are for atoms at rest. Velocities are for the γ ray of 89.4 keV. The coupling is eQVzz, for the excited level's tabulated quadrupole moment Q of +231 mb (Stone, IAEA, INDC(NDS)-0833, 2021).", "The hyperfine field rests on the calculated magnetic order, leaves out its orbital and dipolar parts, which can be as large, and isn't given as a value. In our tests on two oxides, with parallel spins, it was 0.9 and 2.9 times the measured one.", "The isomer shift is against Ru metal, from the density at the nucleus by a straight line that is fitted to the measured shifts of 11 sites. Four of those are complex ions, which we calculated in salts of our own choice. We haven't compared this nucleus's calculated couplings with measured ones.", "The gradients are those of the magnetic state, whose order, uneven filling of the orbitals or slight distortion can give a site a gradient or an asymmetry that the structure's symmetry forbids.", "The remaining notes are on the crystal's structure and ground state.", "r²SCAN puts the magnetic metals Cr, Fe and Co too low in energy beside many of their compounds, so one that has been made can seem unstable, most of all where that element is among its competing phases.", "r²SCAN can give a metal moments that are too large, or that the real one lacks, and can choose the wrong order."], "values": {"sites": {"Ru": {"isomer_shift_mm_per_s": 0.3, "quadrupole_coupling_mm_per_s": 0.58, "Vzz_1e21_V_per_m2": 7.46, "asymmetry": 0.04, "Vzz_axis": "along a", "contact_hyperfine_field_T": null}}}, "structure": {"cell": {"a": 5.881, "b": 8.353, "c": 4.17}, "sites": [["V", "4e", 0.25, 0.25, 0], ["V", "4h", 0.2466, 0, 0.5], ["V", "4j", 0, 0.2479, 0.5], ["Fe", "2a", 0, 0, 0], ["Ru", "2b", 0.5, 0, 0]], "relaxed_in": "r²SCAN", "starting_structure": "a calculated one from the Alexandria database"}, "ground_state": {"method": "r²SCAN", "program": "dft", "energy_above_hull_meV_per_atom": 28, "magnetic_order": "ferrimagnetic"}, "notes_on_the_results": {"notes": ["At Ru the calculation gives a contact hyperfine field of −4.1 T, counted as positive along the crystal's net spin moment.", "By Löwdin's projections, Ru's d orbitals hold 7.36 electrons, and dxy + dx²−y² − (dxz + dyz)/2 − dz² is +0.04, with z along the axis of Vzz. These counts move charge from anions to cations, so they compare only between sites with like neighbours, and to about 0.03 electron. A positive imbalance makes Vzz more positive, but uneven p orbitals, which aren't counted, often outweigh it."]}, "run_times": {"this_property": ["r²SCAN single point with electric field gradients, 2 runs (8 atoms, spin-polarised): 95 s (1,936 k-points) and 2.9 min (3,920 k-points) on 16 vCPUs (AMD EPYC).", "r²SCAN single point (8 atoms, 864 k-points, spin-polarised): 43 s on 16 vCPUs (AMD EPYC).", "Together these used 83 vCPU-minutes."]}}